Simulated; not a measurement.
{"formula": "Ti4MnRh", "space_group": "P4/mmm", "property": "plasma frequency and Fermi velocity", "method": {"name": "r²SCAN", "program": "The DFT code and BoltzTraP2 26.3.1", "known_error": "In our tests on 28 metals, its plasma frequencies missed the measured ones by 13% in the median and were mostly too high, most of all in the magnets Fe and FeSn, at 1.7 and 2.6 times the measured."}, "notes": ["BoltzTraP2 interpolated the bands from 306 irreducible k-points. The sums over the Fermi surface are at 300 K, without spin–orbit coupling. The plasma frequency is Drude's, unscreened. All electrons are taken to have one mean free path λ, which isn't calculated. Correlations that make electrons heavier are left out.", "These are the figures of the magnetic order that is given, and can change much with that order.", "The remaining notes are on the crystal's structure and ground state.", "r²SCAN can give a metal moments that are too large, or that the real one lacks, and can choose the wrong order."], "values": {"plasma_frequency_eV": 3.53, "rms_fermi_velocity_1e5_m_per_s": 2.72, "resistivity_times_mean_free_path_1e-16_ohm_m2": 11.1, "lowest_plasma_frequency_eV": 1.23, "highest_plasma_frequency_eV": 4.23, "resistivity_times_mean_free_path_along_best_axis_1e-16_ohm_m2": 7.73, "resistivity_times_mean_free_path_along_worst_axis_1e-16_ohm_m2": 89.9}, "structure": {"cell": {"a": 3.06, "c": 9.623}, "sites": [["Ti", "2g", 0, 0, 0.337], ["Ti", "2h", 0.5, 0.5, 0.1518], ["Mn", "1a", 0, 0, 0], ["Rh", "1d", 0.5, 0.5, 0.5]], "relaxed_in": "r²SCAN", "starting_structure": "a calculated one from the Open Quantum Materials Database"}, "ground_state": {"method": "r²SCAN", "program": "dft", "energy_above_hull_meV_per_atom": 59, "magnetic_order": "antiferromagnetic"}, "notes_on_the_results": {"notes": ["The plasma frequency is 4.23 eV in the ab plane and 1.23 along c, with a root mean square of 3.53. On their own k-mesh, these sums have 0.97 states per eV and atom at the Fermi level.", "The resistivity times λ is 7.73 × 10⁻¹⁶ Ω m² in the ab plane and 89.9 along c, with a harmonic mean of 11.1."]}, "run_times": {"this_property": ["r²SCAN single point with band energies, 5 runs (12 atoms, 512 k-points, spin-polarised): from 25 s (bands at 63 k-points) to 55 s (bands at 320 k-points) on 16 vCPUs (AMD EPYC), summing to 3.2 min.", "BoltzTraP2, band interpolation and Boltzmann transport, 3 runs (12 atoms): from 6 s (30 bands, 63 irreducible k-points) to 7 s (32 bands, 306 irreducible k-points) on 4 vCPUs (AMD EPYC), summing to 20 s.", "Together these used 52 vCPU-minutes."]}}